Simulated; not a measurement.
{"subject": "A step of wet etching: the Si–Si bond of SiH–Si across the dimer of a nine-atom cage cut from Si(100) and capped with H, attacked in water by HF, with 3 further water molecules", "context": "The cluster is a free molecule that stands for one site of silicon, with no lattice to hold it. The etchant is met in dilute HF. Clusters and etchants are crossed systematically, so this needn't be a workable etch, and one step's rate isn't a film's etch rate.", "cluster_smiles": "[SiH2]1[SiH]2[SiH2][SiH:1]3[SiH2][SiH]1[SiH2][SiH:2]3[SiH2]2", "etchant_smiles": "[FH:3]", "numbered_atoms": "1 is the centre, 2 leaves it, and 3 or an atom like it attacks. Protons on N, O, S and halogens are free to move, so the names are of the starting forms.", "total_charge": 0, "method": {"search": "A learned potential (OrbMol-v2), with a correction for the solvent that we fitted to DFT, searched at random for the complexes, intermediates and saddles, with protons passing directly or by way of the other molecules. It kept only paths on which the named etchant breaks the named bond, though a water may bind the centre too, and which leave the cluster's other bonds whole. So an attack by another of the molecules, on another bond or on a capping group may be faster. Most of that search ran on a quicker network that we taught to copy the potential, which then refined the lowest. All structures are closed shells, so no path by way of radicals, or of the solid's own electrons and holes, was searched.", "structures_and_vibrations": "B3LYP-D4 in PySCF, in a C-PCM continuum of water with SMD's radii (but at least 2 Å for metals), then converged the lowest candidates, followed each saddle downhill to both its ends by relaxations in short steps, and gave the vibrations, by differences of its forces. Its basis is def2-SVP on H to F, and def2-TZVP on heavier atoms without the main groups' f functions, with diffuse functions on N, chalcogens and halogens. Every structure, vibration and energy here is from DFT or beyond. ", "energies": "Final energies are single points by PySCF, in the def2-TZVPD basis with density fitting, in SMD's continuum of water at 25 °C, with SMD18's radii for Br and I and at least 2 Å for each metal. Elements past Kr have def2's scalar-relativistic core potentials, and there is no other relativity, no spin–orbit coupling and no counterpoise correction. The second continuum is C-PCM, with 1.2 times the van der Waals radii (1.32 Å for H, and at least 2.4 Å for metals) and no surface tensions. The values in a vacuum are on the same structures. There most ions with two or more negative charges don't bind their last electrons, which only the basis holds in. CCSD(T) is a composite estimate of its basis limit in a vacuum, with ωB97M-V's solvation energy added: Hartree–Fock in quadruple zeta, MP2's correlation extrapolated from triple and quadruple zeta (both by PySCF), and Psi4's DLPNO-CCSD(T) less its local MP2 in triple zeta, with its normal cut-offs, but for a tight one on pairs and looser ones on triples. The bases are jun-cc-pV(n+d)Z for H, B to F and Al to Cl, cc-pwCVnZ for the d block, and aug-cc-pwCVnZ less its highest diffuse shell for the heavier p block, with core potentials from Cu on. The d block's outer cores and the heavier p block's d shells are correlated, and other cores are frozen. On 14 small reactions of ours, the local approximation was 0.014 eV (0.6% of their mean size) from canonical CCSD(T) on average, and at most 0.04 eV (3%), and bound every complex a little too weakly.", "charges_and_bond_orders": "Charges, Wiberg's bond orders (both in intrinsic atomic orbitals) and frontier levels are ωB97M-V's in SMD. Atoms are numbered by their lines in that point's own structure, and angles are in degrees.", "free_energies": "A free energy adds to each method's energy the zero-point and thermal terms of a rigid rotor and harmonic oscillator, with Grimme's free-rotor entropy for soft modes, at 1 mol/L. Each state is the lowest arrangement that was found for it, with no symmetry number or entropy of conformers, so values are for one bond. Changes of conformer and of hydrogen bonds, the moves of protons away from an intermediate's centre or within the reactants' and products' complexes, and a metal's uptake of water are all taken to be fast.", "barriers_and_rates": "The barrier is the largest rise in free energy along the path, from the separate reactants, their complex, or any intermediate that is reached before that rise's top. B3LYP-D4, with estimated thermal terms, judges which minima off the path are so reached. But where such a minimum seemed deep enough to raise the barrier, and its way in lay within about 30 kJ/mol of that top, ωB97M-V at 25 °C settles it for all methods. Every method's barrier is along the path that is lowest by ωB97M-V, which needn't be its own lowest. Rates are Eyring's, with no tunnelling or recrossing. The continuum is that of pure water at 25 °C at every temperature, which is a rough stand-in for a hot or concentrated bath, and its own entropy is counted in the energy. Bringing molecules together costs a gas's entropy here, so a barrier from the separate reactants probably grows too fast with temperature, by roughly 15 kJ/mol in 100 K, and these rates give no reliable activation energy."}, "known_errors": "These calculations missed their check against measurements, in every method. On 31 measured rates of molecules in water, ωB97M-V's barriers are 13 kJ/mol (17%) off on average, which is over a hundredfold in rate. It orders 49 of 53 clearly different pairs of molecules' rates rightly, but its differences are about as far off as the measured ones are large. Against 19 etch rates of Si, Ge and their compounds, each taken as one site's barrier, it's 27 kJ/mol (30%) off, and orders only 16 of 21 clear pairs rightly, so it doesn't predict selectivities. Its 22 activation energies are 30 kJ/mol (51%) too low on average. No molecule tested an oxidation, fluoride's attack on Si, or any bond of Si or Ge but Si–O, and nothing tested HfO₂, ZrO₂, a low-k film or any III–V compound but AlN. For Si–Si and Si–H bonds, ωB97M-V's barriers are 4 kJ/mol (5%) off on average against five etch rates of silicon, in baths with no oxidant. In our own tests, three new searches in place of the one, with an earlier and less thorough way of following them up, moved 102 barriers by 4 kJ/mol (6%) on average, 13 of them by over 10, and by at most 26. Converging and vibrating the structures again in a triple-zeta basis on every atom moved 21 smaller cases' barriers by 1.2 kJ/mol (1.4%) on average, and by at most 4. The forces leave out the grid's response. Adding it, on a finer grid, moved 34 structures' free energies by 0.3 kJ/mol on average (0.4% of a typical barrier), and by at most 3.", "separate_reactants": {"about": "The zero of every level is the cluster alone at 1 mol/L, and the etchant together with its waters at 1 mol/L, each in the continuum.", "cluster": {"centre": "Si4", "centre's_charge": 0.05, "centre's_neighbours": [{"atoms": "Si4–Si8", "group": "SiH(Si)(Si), which leaves", "length_ang": 2.376, "bond_order": 0.98, "charge": 0.04}, {"atoms": "Si4–Si3", "group": "SiH₂(Si)", "length_ang": 2.353, "bond_order": 0.99, "charge": 0.24, "angle_from_the_leaving_atom": 105}, {"atoms": "Si4–Si5", "group": "SiH₂(Si)", "length_ang": 2.353, "bond_order": 0.99, "charge": 0.24, "angle_from_the_leaving_atom": 105}, {"atoms": "Si4–H15", "group": "H", "length_ang": 1.489, "bond_order": 0.96, "charge": -0.08, "angle_from_the_leaving_atom": 114}], "highest_filled_eV": -8.945, "lowest_empty_eV": 0.28}, "etchant_with_its_waters": {"molecules": "HF + 3 H₂O", "highest_filled_eV": -11.694}}, "mechanism": "direct: no adduct of the new group was found to lie on the path", "lowest_path_found": [{"point": "the reactants' complex", "molecules": "Si₉H₁₄ + HF + 3 H₂O", "free_energy_at_25_C_kJ_per_mol": {"ωB97M-V": 27.4, "PBE0-D3(BJ)": 25.4, "r²SCAN-D4": 27.5, "LC-ωPBE-D3(BJ)": 25.6, "ωB97M-V in C-PCM": 36.1}, "energy_without_thermal_terms_by_ωB97M-V_kJ_per_mol": -22.6, "centre": "Si4", "centre's_charge": 0.04, "centre's_neighbours": [{"atoms": "Si4–Si8", "group": "SiH(Si)(Si), which leaves", "length_ang": 2.375, "bond_order": 0.98, "charge": 0.04}, {"atoms": "Si4–Si3", "group": "SiH₂(Si)", "length_ang": 2.352, "bond_order": 0.99, "charge": 0.24, "angle_from_the_leaving_atom": 105}, {"atoms": "Si4–Si5", "group": "SiH₂(Si)", "length_ang": 2.354, "bond_order": 0.99, "charge": 0.24, "angle_from_the_leaving_atom": 105}, {"atoms": "Si4–H19", "group": "H", "length_ang": 1.488, "bond_order": 0.96, "charge": -0.08, "angle_from_the_leaving_atom": 114}]}, {"point": "held point 1", "what": "No lower saddle was found for this part, in which Si4–F10 forms, Si4–Si8 breaks, H31 moves from O12 to O11 and H32 moves from F10 to O12. In its place this is the structure relaxed with Si4–Si8 held apart, from which DFT falls to the bonded side when it's let go.", "force_left_on_that_bond_eV_per_ang": 0.0, "free_energy_at_25_C_kJ_per_mol": {"ωB97M-V": 94.6, "PBE0-D3(BJ)": 102.2, "r²SCAN-D4": 95.7, "LC-ωPBE-D3(BJ)": 115.8, "ωB97M-V in C-PCM": 109.8}, "energy_without_thermal_terms_by_ωB97M-V_kJ_per_mol": 45.6, "centre": "Si4", "centre's_charge": 0.69, "centre's_neighbours": [{"atoms": "Si4–Si8", "group": "SiH(Si)(Si), which leaves", "length_ang": 3.82, "bond_order": 0.06, "charge": -0.42}, {"atoms": "Si4–Si3", "group": "SiH₂(Si)", "length_ang": 2.358, "bond_order": 0.97, "charge": 0.18, "angle_from_the_leaving_atom": 77}, {"atoms": "Si4–Si5", "group": "SiH₂(Si)", "length_ang": 2.353, "bond_order": 0.97, "charge": 0.2, "angle_from_the_leaving_atom": 88}, {"atoms": "Si4–F10", "group": "F", "length_ang": 1.679, "bond_order": 0.55, "charge": -0.59, "hydrogen_bonds_accepted": 1, "angle_from_the_leaving_atom": 163}, {"atoms": "Si4–H19", "group": "H", "length_ang": 1.476, "bond_order": 0.93, "charge": -0.13, "angle_from_the_leaving_atom": 64}]}, {"point": "intermediate 1", "what": "an intermediate with the bond broken and a new group on the centre", "molecules": "Si₉H₁₄F⁻ + H₃O⁺ + 2 H₂O", "free_energy_at_25_C_kJ_per_mol": {"ωB97M-V": 86.8, "PBE0-D3(BJ)": 93.6, "r²SCAN-D4": 86.7, "LC-ωPBE-D3(BJ)": 105.9, "ωB97M-V in C-PCM": 96.6}, "energy_without_thermal_terms_by_ωB97M-V_kJ_per_mol": 43.5, "centre": "Si4", "centre's_charge": 0.72, "centre's_neighbours": [{"atoms": "Si4–Si8", "group": "SiH(Si)(Si), which leaves", "length_ang": 4.968, "bond_order": 0, "charge": -0.37}, {"atoms": "Si4–Si3", "group": "SiH₂(Si)", "length_ang": 2.348, "bond_order": 0.97, "charge": 0.19, "angle_from_the_leaving_atom": 59}, {"atoms": "Si4–Si5", "group": "SiH₂(Si)", "length_ang": 2.347, "bond_order": 0.97, "charge": 0.19, "angle_from_the_leaving_atom": 60}, {"atoms": "Si4–F10", "group": "F", "length_ang": 1.665, "bond_order": 0.58, "charge": -0.58, "hydrogen_bonds_accepted": 1, "angle_from_the_leaving_atom": 113}, {"atoms": "Si4–H19", "group": "H", "length_ang": 1.488, "bond_order": 0.93, "charge": -0.13, "angle_from_the_leaving_atom": 143}]}, {"point": "saddle 1", "what": "Between the two ends of its descents, H31 moves from O11 to Si8.", "unstable_mode_per_cm": "533i", "that_mode_mostly_changes": ["Si8–H31", "O11–H31"], "free_energy_at_25_C_kJ_per_mol": {"ωB97M-V": 84.9, "PBE0-D3(BJ)": 90.2, "r²SCAN-D4": 80.8, "LC-ωPBE-D3(BJ)": 101.1, "ωB97M-V in C-PCM": 92.0}, "energy_without_thermal_terms_by_ωB97M-V_kJ_per_mol": 48.3, "note": "By ωB97M-V, with the thermal terms, it lies under a neighbouring minimum, and so is no barrier from that side.", "centre": "Si4", "centre's_charge": 0.72, "centre's_neighbours": [{"atoms": "Si4–Si8", "group": "SiH(Si)(Si), which leaves", "length_ang": 5.023, "bond_order": 0, "charge": -0.3}, {"atoms": "Si4–Si3", "group": "SiH₂(Si)", "length_ang": 2.348, "bond_order": 0.97, "charge": 0.19, "angle_from_the_leaving_atom": 59}, {"atoms": "Si4–Si5", "group": "SiH₂(Si)", "length_ang": 2.347, "bond_order": 0.97, "charge": 0.19, "angle_from_the_leaving_atom": 59}, {"atoms": "Si4–F10", "group": "F", "length_ang": 1.664, "bond_order": 0.58, "charge": -0.58, "hydrogen_bonds_accepted": 1, "angle_from_the_leaving_atom": 114}, {"atoms": "Si4–H19", "group": "H", "length_ang": 1.488, "bond_order": 0.93, "charge": -0.13, "angle_from_the_leaving_atom": 141}], "other_changing_bonds": [{"atoms": "Si8–H31", "length_ang": 1.962, "bond_order": 0.4}, {"atoms": "O11–H31", "length_ang": 1.145, "bond_order": 0.49}]}, {"point": "the products' complex", "molecules": "Si₉H₁₅F + 3 H₂O", "free_energy_at_25_C_kJ_per_mol": {"ωB97M-V": -46.4, "PBE0-D3(BJ)": -13.5, "r²SCAN-D4": -29.5, "LC-ωPBE-D3(BJ)": -31.9, "ωB97M-V in C-PCM": -41.6}, "energy_without_thermal_terms_by_ωB97M-V_kJ_per_mol": -86.3, "centre": "Si4", "centre's_charge": 0.74, "centre's_neighbours": [{"atoms": "Si4–Si8", "group": "SiH₂(Si)(Si), which leaves", "length_ang": 4.551, "bond_order": 0, "charge": 0.21}, {"atoms": "Si4–Si3", "group": "SiH₂(Si)", "length_ang": 2.352, "bond_order": 0.97, "charge": 0.2}, {"atoms": "Si4–Si5", "group": "SiH₂(Si)", "length_ang": 2.353, "bond_order": 0.97, "charge": 0.2}, {"atoms": "Si4–F10", "group": "F", "length_ang": 1.664, "bond_order": 0.56, "charge": -0.61, "hydrogen_bonds_accepted": 0}, {"atoms": "Si4–H19", "group": "H", "length_ang": 1.486, "bond_order": 0.92, "charge": -0.14}], "imaginary_modes_counted_as_real_per_cm": ["4i"]}], "barrier": {"at_25_C_kJ_per_mol": {"ωB97M-V": 94.6, "PBE0-D3(BJ)": 102.2, "r²SCAN-D4": 95.7, "LC-ωPBE-D3(BJ)": 115.8, "ωB97M-V in C-PCM": 109.8}, "range_over_the_methods_kJ_per_mol": 21.2, "that_range_as_percent_of_ωB97M-V's_barrier": 22, "by_ωB97M-V_it_runs": "from the separate reactants to held point 1", "its_parts_by_ωB97M-V_kJ_per_mol": {"energy_in_a_vacuum": 100.9, "the_continuum": -55.3, "zero_point_energy": 0.6, "thermal_enthalpy": 2.3, "minus_T_times_entropy": 46.1}}, "rates": [{"celsius": 25, "barrier_by_ωB97M-V_kJ_per_mol": 94.6, "log10_of_the_rate_per_second_with_1_mol_per_L_of_etchant": {"ωB97M-V": -3.8, "PBE0-D3(BJ)": -5.1, "r²SCAN-D4": -4.0, "LC-ωPBE-D3(BJ)": -7.5, "ωB97M-V in C-PCM": -6.4}, "log10_of_the_dilute_rate_constant_from_the_separate_reactants_by_ωB97M-V_L_per_mol_s": -3.8}, {"celsius": 80, "barrier_by_ωB97M-V_kJ_per_mol": 104.2, "log10_of_the_rate_per_second_with_1_mol_per_L_of_etchant": {"ωB97M-V": -2.5, "PBE0-D3(BJ)": -3.7, "r²SCAN-D4": -2.7, "LC-ωPBE-D3(BJ)": -5.7, "ωB97M-V in C-PCM": -4.8}}], "net_reaction": {"about": "That bond's reaction with the neutral reagent, between separate molecules in the continuum with no explicit water, each at 1 mol/L but for water, which is pure. Against eight measured equilibria, ωB97M-V's net reactions are 28 kJ/mol (109%) too favourable for the four in which HF replaces a borate's OH, and 6 (47%) off on average for the rest. Against the NBS tables (Wagman et al., J. Phys. Chem. Ref. Data 11, Suppl. 2, 1982), ωB97M-V in SMD hydrates a lone HF 14 kJ/mol (43%) too weakly, and a water 4 kJ/mol (16%) too strongly, which by itself makes the side with HF too high.", "smiles": "F + [SiH2]1[SiH]2[SiH2][SiH]3[SiH2][SiH]1[SiH2][SiH]3[SiH2]2 >> F[SiH]1[SiH2][SiH]2[SiH2][SiH2][SiH2][SiH]([SiH2]1)[SiH2]2", "free_energy_at_25_C_kJ_per_mol": {"ωB97M-V": -72.1, "PBE0-D3(BJ)": -53.1, "r²SCAN-D4": -69.7, "LC-ωPBE-D3(BJ)": -59.8, "CCSD(T)": -62.5, "ωB97M-V in C-PCM": -71.8}, "energy_without_thermal_terms_by_ωB97M-V_kJ_per_mol": -100.7}, "starts_in_the_search": 9677, "doubts": ["Some of these results are doubtful; see the notes after them."], "series": ["A bond across the dimer of a nine-atom cage cut from Si(100) and capped with H, in which what changes is the centre's groups", "Si–Si bonds of a centre with H in cages cut from silicon, in which what changes is the site", "SiH–Si across the dimer of a nine-atom cage cut from Si(100) and capped with H with each etchant"], "notes_on_the_results": {"doubts": ["The highest point of the climb is held point 1, and no saddle, so the barrier is only a rough one."]}, "run_times": ["search by a learned potential (OrbMol-v2) plus a model of solvation (34 atoms): 1,036 s on 32 vCPUs (AMD EPYC).", "convergence of saddles, with the descents to their ends, by B3LYP-D4 in C-PCM water, in PySCF, 4 runs (34 atoms): 1,600 to 4,759 s each on 16 vCPUs (AMD EPYC, Intel Xeon).", "relaxation of the lowest candidates by B3LYP-D4 in C-PCM water, in PySCF, 5 runs (23 to 34 atoms): 46 to 974 s each on 16 vCPUs (AMD EPYC, Intel Xeon).", "vibrations by B3LYP-D4 in C-PCM water, in PySCF, 12 runs (23 to 34 atoms): 396 to 1,009 s each on 32 vCPUs (AMD EPYC, Intel Xeon).", "def2-TZVPD single points in PySCF, in four functionals in SMD water, and in ωB97M-V also in C-PCM and a vacuum, 7 runs (34 atoms): 916 to 1,361 s each on 8 vCPUs (AMD EPYC, Intel Xeon).", "search by a learned potential (OrbMol-v2) plus a model of solvation, 3 runs (11 to 25 atoms): 33 to 238 s each on 16 vCPUs (AMD EPYC).", "relaxation of the lowest candidates by B3LYP-D4 in C-PCM water, in PySCF, 2 runs (2 to 11 atoms): 12 to 117 s each on 4 vCPUs (AMD EPYC).", "vibrations by B3LYP-D4 in C-PCM water, in PySCF, 2 runs (2 to 11 atoms): 7 to 113 s each on 4 vCPUs (AMD EPYC).", "search by a learned potential (OrbMol-v2) plus a model of solvation (2 atoms): 11 s on 4 vCPUs (AMD EPYC).", "def2-TZVPD single points in PySCF, in four functionals in SMD water, and in ωB97M-V also in C-PCM and a vacuum, 4 runs (2 to 25 atoms): 11 to 1,192 s each on 4 vCPUs (AMD EPYC, Intel Xeon)."]}